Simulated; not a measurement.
{"formula": "La2BiInO7", "space_group": "Imma", "property": "Seebeck coefficient against doping and temperature", "of": {"carriers": "electrons"}, "method": {"name": "Boltzmann equation at a constant relaxation time, on r²SCAN's bands with spin–orbit coupling", "program": "The DFT code and BoltzTraP2 26.3.1", "known_error": "In our only tests with gaps over 1 eV in r²SCAN, on three oxides and TiCoSb, whose gaps reach 2.2 eV, it fell short of all 14 measured coefficients, typically by a third."}, "notes": ["BoltzTraP2 interpolated the bands from 97 k-points that symmetry leaves distinct, and misses further points near the edges by about 1 meV.", "Each mass is that of one parabolic band with as many electrons and the same conductivity or Seebeck coefficient.", "The values without an axis are for grains of all orientations side by side.", "While one sign of carrier conducts, the coefficient depends on how the relaxation time changes with energy, and not on its length. The second set of values has scattering in proportion to the density of states, which in doped crystals missed measurements by more, nearly always falling short, and sometimes had the wrong sign.", "The highest power factor is sought among the dopings of 10¹⁷ to 10²¹ per cm³ that give the coefficient the carriers' own sign, and leave the Fermi level within 0.5 eV of the gap.", "Doping only moves the Fermi level in the static crystal's bands, which is crude at 10²¹ per cm³. Phonon drag and polarons are left out, and whether the crystal can be so doped or so heated isn't calculated.", "The remaining notes are on the crystal's structure and ground state.", "The gap of an oxide of Zn, Cd, In or tetravalent Sn in r²SCAN is often half the real one."], "caution": "Some of these results are doubtful; see the notes after them.", "values": {"net_doping_per_cm3": [1e+18, 1e+19, 1e+20, 1e+21], "seebeck_coefficient_microvolt_per_K": {"300 K": [-389, -200, -64, null], "600 K": [-482, -287, -119, null], "900 K": [-539, -343, -162, null]}, "seebeck_coefficient_with_scattering_by_density_of_states_microvolt_per_K": {"300 K": [-335, -153, -32, null], "600 K": [-425, -231, -69, null], "900 K": [-476, -280, -102, null]}, "seebeck_coefficient_by_axis_microvolt_per_K": {"a": {"300 K": [-389, -200, -64, null], "600 K": [-482, -288, -118, null], "900 K": [-538, -342, -161, null]}, "b": {"300 K": [-389, -200, -64, null], "600 K": [-482, -287, -119, null], "900 K": [-540, -344, -164, null]}, "c": {"300 K": [-389, -200, -64, null], "600 K": [-482, -288, -119, null], "900 K": [-539, -342, -161, null]}}, "conductivity_over_relaxation_time_1e18_per_ohm_m_s": {"300 K": [0.06, 0.59, 5.2, null], "600 K": [0.055, 0.54, 4.9, null], "900 K": [0.05, 0.49, 4.5, null]}, "conductivity_over_relaxation_time_by_axis_1e18_per_ohm_m_s": {"a": {"300 K": [0.066, 0.65, 5.7, null], "600 K": [0.061, 0.6, 5.4, null], "900 K": [0.055, 0.54, 5.0, null]}, "b": {"300 K": [0.055, 0.54, 4.7, null], "600 K": [0.05, 0.5, 4.5, null], "900 K": [0.046, 0.45, 4.1, null]}, "c": {"300 K": [0.059, 0.58, 5.1, null], "600 K": [0.054, 0.53, 4.8, null], "900 K": [0.049, 0.48, 4.4, null]}}, "undoped_seebeck_coefficient_microvolt_per_K": {"900 K": -491}, "undoped_seebeck_coefficient_with_scattering_by_density_of_states_microvolt_per_K": {"900 K": -769}, "undoped_seebeck_coefficient_by_axis_microvolt_per_K": {"a": {"900 K": -266}, "b": {"900 K": -649}, "c": {"900 K": -673}}, "undoped_conductivity_over_relaxation_time_1e18_per_ohm_m_s": {"900 K": 0.001}, "undoped_conductivity_over_relaxation_time_by_axis_1e18_per_ohm_m_s": {"a": {"900 K": 0.0013}, "b": {"900 K": 0.00085}, "c": {"900 K": 0.00089}}, "undoped_carriers_of_each_sign_per_cm3": {"900 K": 1.6e+16}, "fermi_level_above_the_conduction_band_bottom_eV": {"300 K": [-0.05, 0.02, 0.16, null], "600 K": [-0.16, -0.04, 0.14, null], "900 K": [-0.3, -0.11, 0.11, null]}, "conductivity_mass_in_electron_masses": {"300 K": [0.47, 0.48, 0.55, null], "600 K": [0.51, 0.52, 0.58, null], "900 K": [0.57, 0.57, 0.62, null]}, "seebeck_mass_in_electron_masses": {"300 K": [0.44, 0.45, 0.47, null], "600 K": [0.46, 0.46, 0.48, null], "900 K": [0.47, 0.48, 0.49, null]}, "highest_power_factor_over_relaxation_time_1e10_W_per_m_K2_s": {"300 K": 2.6, "600 K": 7.0, "900 K": 12}, "doping_at_that_power_factor_per_cm3": {"300 K": 3e+19, "600 K": 7e+19, "900 K": 1e+20}, "seebeck_coefficient_at_that_power_factor_microvolt_per_K": {"300 K": -132, "600 K": -140, "900 K": -147}, "gap_of_these_bands_eV": 1.39}, "structure": {"cell": {"a": 7.649, "b": 7.818, "c": 10.889}, "sites": [["La", "4a", 0, 0, 0], ["La", "4c", 0.25, 0.25, 0.25], ["Bi", "4b", 0, 0, 0.5], ["In", "4d", 0.25, 0.25, 0.75], ["O", "4e", 0, 0.25, 0.1264], ["O", "4e", 0, 0.25, 0.4209], ["O", "4e", 0, 0.25, 0.8427], ["O", "16j", 0.2043, 0.033, 0.6255]], "relaxed_in": "r²SCAN", "starting_structure": "a guess, made by putting other elements into another crystal's structure, and relaxing or resizing it with learned potentials"}, "ground_state": {"method": "r²SCAN", "program": "dft", "energy_above_hull_meV_per_atom": 0, "magnetic_order": "none"}, "notes_on_the_results": {"notes": ["The bands have a gap of 1.39 eV, against a gap of 1.37 eV without spin–orbit coupling. r²SCAN puts empty f bands too low and filled ones too high, so these results would be unreliable if the narrow f bands of La lay near a band edge, which this calculation doesn't tell.", "Within 0.3 eV of their bottom, the conduction bands have minima at Γ (one valley).", "The undoped values hang on the gap, and the coefficient above all on the assumption that electrons and holes have the same relaxation time. At 900 K they hold only for a perfect crystal, since a real one's defects can outnumber so few carriers. At 300 and 600 K the gap is too wide for the sums to give them.", "A null Seebeck coefficient at one doping is where the Fermi level would lie over 0.5 eV beyond the gap, which wasn't calculated."]}, "run_times": {"this_property": ["r²SCAN+SOC single point with band energies, 3 runs (22 atoms, 3×3×3 k-mesh): from 29 s (bands at 27 k-points) to 50 s (bands at 31 k-points) on 16 vCPUs, summing to 1.8 min.", "BoltzTraP2, band interpolation and Boltzmann transport (22 atoms, 11 bands, 97 irreducible k-points): 4 s on 4 vCPUs (AMD EPYC).", "BoltzTraP2, band interpolation and search for valleys (22 atoms, 11 bands, 97 irreducible k-points): 2 s on 4 vCPUs (AMD EPYC).", "Together these used 30 vCPU-minutes."]}}